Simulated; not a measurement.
{"film": "amorphous In–Sc oxide (In:Sc = 5:1)", "defect": "one added H", "method": "Plane-wave PAW DFT in our DFT code, at the one k-point (¼, ¼, ¼) and at the film's own fixed lattice. r²SCAN found the structures, with the middle of a smooth cutoff at 330 eV in the searches and then at 540 eV. HSE06, DD-PBE0 and HISS are single points at those structures, at 510 eV. DD-PBE0 has 1/ε∞ = 0.246 of exact exchange, by the film's calculated ε∞, and HISS is a double range-separated hybrid. An even number of electrons was relaxed without spin, and then tested for a lower magnetic state in r²SCAN, but in the hybrids only at saddles with a narrow gap. \"HSE06, relaxed\" is no single point, but has each structure converged again in HSE06. At each charge DFT relaxed starting structures about the site, and for a full shell that stayed there a learned potential proposed more. The lowest form at the site was taken, which needn't be the lowest in the cell. Where hops were searched, it then settled, step by step, into any lower minimum that it reaches with its electrons kept, either over less than 0.2 eV or, if that minimum is no hop away, by a way no higher than its lowest hop. Values are for the settled form unless they say otherwise. H was searched throughout one sphere, of radius 3.5 Å about an O, so its forms lie at different places. At +1 it's a hydroxyl. At −1 it was searched as H⁻ on metal, and separately as a hydroxyl beside two electrons that metals trap within 4.2 Å of the H, and a level takes the lower of those in each method unless it says otherwise. That second search mostly began by drawing two metals together as the O between them made way, or by making room for a lone pair on any Sn, Sb or Ge. It had no learned potential, hops or settling, so how fast its form arises is unknown, and charge 0 wasn't started from it. A formation energy has the Fermi level at the conduction edge, counts O from ½O₂ and H from ½H₂ at rest, and has Kumagai and Oba's correction for a charge's images. A level (q/q′) is the Fermi level at which those charges tie. Levels are counted from the same method's conduction edge in the perfect cell, with its atoms at rest, so a negative one is in the gap and a positive one in the band. A hop moves an O or H by over 1.5 Å to another site, or changes what an H is bonded to. It keeps any trapped electrons at every minimum and saddle on its way, and in r²SCAN has a barrier back of at least 0.15 eV. Its barrier is r²SCAN's highest saddle over the start, with no zero-point energy or correction for images. Where it has several, those within 0.1 eV of that one were tested too, and some lower ones, as where its prefactor is large. Its rate adds the waiting time over any of them that lengthens the wait by a quarter or more in some method. An untested one may still be the slowest. A rate is along that one way, and counts no time in any minimum but the start. A hop's end may fall further. A single hop may be undone, so these aren't the activation energies of diffusion. Rates are from harmonic transition-state theory with quantum modes and no thermal expansion, times Skodje and Truhlar's tunnelling factor for a parabolic barrier. A prefactor is one saddle's rate divided by exp(−barrier/kT), so it includes the zero-point energy, which the barrier leaves out. Every method's rate has r²SCAN's prefactor, in which any other mode within 15 cm⁻¹ of zero counts as 15. A site that has no such form, as one that traps nothing, has no value. A hop is a site's lowest of its sort in r²SCAN, even where the defect would sooner ionise. A site has no value where none of that sort was converged, and may have none where its search suggests a lower one, so those that have one needn't be typical. Nor has it one in a method in which the hop is shallow, with a filled level at its start or a counted saddle over the conduction edge or within 0.3 eV of it. Two sites of a cell that give the same values, as where they lead to one form, count once. Each quantity is over the sites that have it in all the methods shown, and a method that lacks over a fifth of its sites isn't shown. Sites are grouped by the metals about the vacant site, the hydroxyl's O or the hydride, and for a level about the O that was taken out.", "film's_making": "The film is modelled by 6 cubic and periodic cells of 150 atoms, with no surface and no hydrogen of their own. They're fully oxidised (In at +3, Sc at +3), so no cation dopes them, and they have no carriers. A learned potential cooled each from a melt, at 30 K/ps from 1,900 to 700 K, at no pressure. Its cations began mixed at random, and cells so small can't show whether they would separate. 2 more of this film's cells were dropped for beginning to crystallise. r²SCAN relaxed the cells to zero pressure, though a cube keeps a shear stress, mostly of 1 to 2 GPa, and aged them: it put a vacancy (neutral, and +2) or a proton at each O, or a hydride beside each metal atom, relaxed, undid that and relaxed again, and kept forms that were over 0.04 eV lower with no O–O or metal–metal bond. A wider search can still find lower ones. A sputtered or ALD film isn't made so, and its structure may differ.", "known_errors": {"levels": "A random sample of defects was repeated, across some tens of amorphous oxides of In or Sn with various other cations. At the same structures, 34 r²SCAN levels differed in VASP by 0.03 eV, and 70 formation energies by 0.05 (root mean squares; 2 and 4% of the gap). From each method's conduction edge, 136 levels lay on average 0.53 eV higher in r²SCAN than in the RPA with G₀W₀'s edge, and 0.38 higher in HSE06 (20 and 14% of G₀W₀'s gap). DD-PBE0's and HISS's differed from the RPA's by 2 and 4% of it (root mean squares), though their gaps are 19 and 23% wider. None of those was a one-electron level, or that of a hydroxyl's own search. At 16 sites in ten oxides with other cations than In, Ga and Zn, about 50% more starts were added to r²SCAN's search for a hydroxyl at −1. Fourteen kept their energy within 0.05 eV. One came out 0.09 eV higher, and one 0.74 lower, which lowers its level by about a third of r²SCAN's gap. The following tests are of the same methods in amorphous In–Ga–Zn oxides. At 34 sites r²SCAN's search was repeated with twice the effort and another seed. Of their 60 forms, 49 kept their energy within 0.05 eV. Seven came out lower, by up to 0.4 eV (about 30% of r²SCAN's gap), and four higher, by up to 0.75. Forms in five compositions were relaxed again in cells eight times as large, in r²SCAN at the lower cutoff and with no new search. Some bare vacancies then gave their electrons to the band, and fell by 0.4 to 1.5 eV (30% of r²SCAN's gap or more), so the small cell can hold forms that a film wouldn't. They were all three neutral ones whose filled level lay within 0.3 eV of the conduction edge, three of 13 from there to 0.7, and seven of nine at +1 within 0.6, but none of 13 deeper forms. With electrons kept at the defect, 39 levels moved by 0.05 eV (root mean square; 4% of that gap), and 81 formation energies by 0.06, but 20 others, in which more than five atoms move over 0.5 Å, by 0.18 (15%). Those tests were made before the hydroxyl was searched at −1. With about twice the starts its energy stayed within 0.05 eV at 17 of 24 sites, fell at six, by up to 0.3 eV (about 25% of r²SCAN's gap), and rose at one, by 0.4. A site then also starts from the whole cell's other minima, which lowered about one in eight, by a median of 0.3 eV and up to 1.2. Others may be missed by as much. In cells eight times as large, 20 forms with two electrons trapped beside one H were relaxed again too. Five of the nine whose filled level lay over r²SCAN's conduction edge or within 0.3 eV of it gave them to the band, but none of 11 deeper ones. With their electrons kept, their levels moved by 0.05 eV (root mean square; 3% of r²SCAN's gap). With the hydroxyl, 13 r²SCAN levels differed in VASP by 0.02 eV (2% of the gap), and 11 lay on average 0.57 eV over the RPA's, HSE06's 0.36 over, DD-PBE0's 0.04 under and HISS's 0.06 over (19, 12, 1 and 2% of G₀W₀'s gap). The correction for images puts its whole charge at the H, which by a model of two point charges lowers its level by about 0.02 eV.", "hops": "A random sample of defects was repeated, across some tens of amorphous oxides of In or Sn with various other cations. At the same structures, 55 r²SCAN barriers differed in VASP by 0.04 eV (root mean square; 5% of their mean). Against the RPA at the same structures, 227 barriers differed by 14% of their mean in r²SCAN, 8% in HSE06, 7% in DD-PBE0 and 18% in HISS (root mean squares). On average r²SCAN's were 7% lower, and HISS's 7% higher. The following tests are of the same methods in amorphous In–Ga–Zn oxides, and not in this film. At 34 sites r²SCAN's search was repeated with twice the effort and another seed. Of their 50 lowest barriers, 37 stayed within 0.05 eV. The rest moved by a median of 24%, and three several-fold, mostly as the defect began in another form. At the full cutoff and with opposite finite differences, 12 hops' r²SCAN prefactors moved by 0.08 of a decade (root mean square; 20%), but the harmonic approximation itself wasn't tested. Converged again in cells eight times as large, in r²SCAN at the lower cutoff, 61 barriers moved by 0.10 eV (root mean square; 12% of their mean), and most where the defect rearranges the film widely. Nine more had saddles whose filled level lay over r²SCAN's conduction edge or within 0.3 eV of it, and at least four of those ionised. Even with their electrons kept at the defect, the nine fell by 25% on average (17% in HSE06 at those structures), and two by over 75%. "}, "lab_check": {"levels": "Nothing that this method gives for defects in this film has been checked against measurements. Against six measured amorphous oxides with Sn or Mg, HSE06's gaps were on average 31% too narrow, and HISS's and DD-PBE0's 12 and 15% off (root mean squares). What follows is of the same method in oxides of In, Ga and Zn alone. We found no measured thermodynamic level or formation energy of this defect in an amorphous film, so those and their trends with composition are unchecked. r²SCAN and HSE06 make H a shallow donor in crystalline ZnO, In₂O₃ and β-Ga₂O₃, as H or muonium is observed to be, while DD-PBE0 and HISS put its (+1/−1) level 0.3 eV under β-Ga₂O₃'s conduction edge. In dense amorphous InGaZnO₄ each method makes the lowest H⁺ stabler than the lowest H⁻ up to the conduction edge, in all eight cells, and in HSE06 no neutral atom was stable at any of 58 sites, as measured carriers and muons imply. A hydroxyl beside two trapped electrons, which was searched after that check, is stabler than the cell's lowest H⁺ at the edge in one of them in DD-PBE0 and HISS, and in none in r²SCAN or HSE06. With no bar set, H⁻'s filled level there (at the 50 or so sites where it stood out from the valence band) was on average 27% shallower in HSE06 than a measured state that grows with H but may be OH's, and 3 to 6% deeper in HISS and DD-PBE0. Five of hydrogen's harmonic wavenumbers in crystalline ZnO and In₂O₃ were 5.3% from measured ones in r²SCAN (root mean square, with the stretches' anharmonicity taken out), which just misses our bar of 5%. HSE06's gap of amorphous InGaZnO₄ is 21% under measured ones, and DD-PBE0's and HISS's are 8 to 9% over.", "hops": "Nothing that this method gives for defects in this film has been checked against measurements. Against six measured amorphous oxides with Sn or Mg, HSE06's gaps were on average 31% too narrow, and HISS's and DD-PBE0's 12 and 15% off (root mean squares). What follows is of the same method in oxides of In, Ga and Zn alone. We found no measurement of single hops in a film, or of H⁻'s, so only H⁺'s long-range diffusion was tested. For H⁺ in crystalline In₂O₃, HSE06's diffusivity at 450 °C was 6 times the measured one, within our bar of 30 times, but its activation energy was 44% (0.21 eV) too high, which misses our bar of 25%. In amorphous InGaZnO₄, HSE06's diffusivity (a geometric mean of eight cells) was off from four measured ones by a factor of 12 (from the logarithms' root mean square), within the bar of 30, being about 12 times too low at 100 °C and 19 times too high at 400. Its activation energy was 54% (0.44 eV) over the slope through those four, which misses the bar of 25%, and the other methods' were 46 to 68% over. The search was widened after the first comparison, in which HSE06 had a factor of 14 and 61%. The four are from one study, by way of a later paper's figure, of films rich in H whose ratio we took to be 1:1:1, and don't lie on one line: deuterium's slope up to 200 °C is 0.89 eV, and H's from 300 °C is 1.29. In crystalline ZnO, where we set no bar as measured slopes disagree, HSE06's diffusivity at 300 °C was about 85 times two measured ones, which traps may lower. Models of films' anneals and transistors' drift that were built on like calculations have missed their tests against measurements."}, "density_g/cm³": 6.45, "sites": "12 in 6 cells, each chosen at random, apart from its cell's others", "the level (+1/−1) from the conduction edge, in eV": {"sites": 11, "note": "At 2 of those 11 sites it rests on a form that is shallow in r²SCAN, with a filled level over the conduction edge or within 0.3 eV of it, and half or more of such forms ionised in a larger cell of an In–Ga–Zn oxide."}, "the level (+1/−1) from the conduction edge once each charge has made the most downhill of its lowest few hops, if any, in eV": {"sites": 11, "note": "At 2 of those 11 sites it rests on a form that is shallow in r²SCAN, with a filled level over the conduction edge or within 0.3 eV of it, and half or more of such forms ionised in a larger cell of an In–Ga–Zn oxide."}, "the formation energy at charge +1, in eV": {"sites": 12}, "the formation energy at charge −1, in eV": {"sites": 11, "note": "At 2 of those 11 sites it rests on a form that is shallow in r²SCAN, with a filled level over the conduction edge or within 0.3 eV of it, and half or more of such forms ionised in a larger cell of an In–Ga–Zn oxide."}, "the highest filled Kohn–Sham level with over 8% on H, where that is near or over the valence edge, at charge −1, from the conduction edge, in eV": {"sites": 11, "note": "It leaves out any site whose level is buried in the valence band in one of these methods, and so may be too shallow."}, "the trapped electrons' Kohn–Sham level, where it's the highest filled one, at charge −1, from the conduction edge, in eV": {"sites": 11, "note": "It leaves out any site whose level is buried in the valence band in one of these methods, and so may be too shallow. At 3 of those 11 sites it rests on a form that is shallow in r²SCAN, with a filled level over the conduction edge or within 0.3 eV of it, and half or more of such forms ionised in a larger cell of an In–Ga–Zn oxide."}, "the level (+1/−1) from the conduction edge with H⁻ alone at −1, in eV": {"sites": 12}, "the formation energy at charge −1 with H⁻ alone, in eV": {"sites": 12}, "the energy at charge −1 of the hydroxyl beside trapped electrons, over H⁻'s, in eV": {"sites": 11, "note": "At 3 of those 11 sites it rests on a form that is shallow in r²SCAN, with a filled level over the conduction edge or within 0.3 eV of it, and half or more of such forms ionised in a larger cell of an In–Ga–Zn oxide."}, "log10 of the rate per second of the lowest hop found at charge +1 (the proton moves to another O), at 100 °C": {"sites": 12}, "log10 of the rate per second of the lowest hop found at charge +1 (the proton moves to another O), at 250 °C": {"sites": 12}, "log10 of the rate per second of the lowest hop found at charge +1 (the proton moves to another O), at 400 °C": {"sites": 12}, "log10 of the rate per second of the lowest hop found at charge −1 (from H on metal to a hydroxyl), at 100 °C": {"sites": 4}, "log10 of the rate per second of the lowest hop found at charge −1 (from H on metal to a hydroxyl), at 250 °C": {"sites": 4}, "log10 of the rate per second of the lowest hop found at charge −1 (from H on metal to a hydroxyl), at 400 °C": {"sites": 4}, "log10 of the rate per second of the lowest hop found at charge −1 (H moves among the metals), at 100 °C": {"sites": 10}, "log10 of the rate per second of the lowest hop found at charge −1 (H moves among the metals), at 250 °C": {"sites": 10}, "log10 of the rate per second of the lowest hop found at charge −1 (H moves among the metals), at 400 °C": {"sites": 10}}